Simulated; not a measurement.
{"formula": "Rb2CdSnCl6", "space_group": "R-3", "property": "relaxed structure and formation energy", "method": {"name": "r²SCAN+rVV10", "program": "dft"}, "notes": ["A learned potential took the relaxation's first steps, and DFT finished it. No distortion of lower symmetry was looked for, except any that an order of spins or orbitals brings, so the crystal may be unstable against one.", "The values with spin–orbit coupling rest on a further run, with no atom moved. All the others leave it out.", "The hull is built from a list of measured and predicted phases of these elements, in the same method. Most of those were relaxed by a learned potential and then loosely by DFT, which in a few left the potential's cell as it was.", "The formation energy is relative to bcc Rb, hcp Cd, grey Sn and Cl₂ molecules.", "Our list of phases has no other structure of this formula, so none was compared.", "The gap of a halide in r²SCAN+rVV10 is typically 25 to 35% too narrow, by our tests."], "structure": {"cell": {"a": 7.605, "c": 17.787}, "sites": [["Rb", "6c", 0, 0, 0.2463], ["Cd", "3a", 0, 0, 0], ["Sn", "3b", 0, 0, 0.5], ["Cl", "18f", 0.014, 0.4388, 0.749]], "relaxed_in": "r²SCAN+rVV10", "before_relaxation": {"source": "a calculated one from the Alexandria database", "space_group": "R-3", "cell": {"a": 7.704, "c": 18.356}, "sites": [["Rb", "6c", 0, 0, 0.2453], ["Cd", "3a", 0, 0, 0], ["Sn", "3b", 0, 0, 0.5], ["Cl", "18f", 0.0126, 0.4403, 0.7489]]}}, "values": {"formation_energy_eV_per_atom": -1.727, "energy_above_hull_meV_per_atom": 33, "cohesive_energy_eV_per_atom": 3.16, "band_gap_eV": 2.44, "gap_is_direct": false, "least_direct_gap_eV": 3.05, "density_g_per_cm3": 3.44, "volume_Å3_per_atom": 29.69, "magnetic_order": "none", "formation_energy_with_spin_orbit_eV_per_atom": -1.723, "band_gap_with_spin_orbit_eV": 2.41, "least_direct_gap_with_spin_orbit_eV": 3.03, "dimensions_of_bonding": 3, "is_polar": false, "nearest_neighbours_Å": {"Cd–Cl": 2.61, "Sn–Cl": 2.78, "Rb–Cl": 3.29}, "neighbours": {"Rb": "9 Cl (3 at 3.29, 3 at 3.63 and 3 at 3.82 Å) [3 more Cl at 4.32 Å]", "Cd": "6 Cl at 2.61 Å [CdCl₆ octahedron]", "Sn": "6 Cl at 2.78 Å [SnCl₆ octahedron, angles 86 to 94°]", "Cl": "1 Cd at 2.61 Å, 1 Sn at 2.78 Å (Cd–Cl–Sn 158°) and 3 Rb (1 at 3.29, 1 at 3.63 and 1 at 3.82 Å)"}, "lowest_mixture_of_other_formulas": [{"formula": "RbCdCl3", "space_group": "Pnma", "share_of_atoms": 0.5, "formation_energy_eV_per_atom": -1.829, "structure_is_from": "the Materials Project"}, {"formula": "RbSnCl3", "space_group": "P2_1/c", "share_of_atoms": 0.5, "formation_energy_eV_per_atom": -1.691, "structure_is_by_analogy": true}], "energy_above_that_mixture_meV_per_atom": 33}, "notes_on_the_results": {"notes": ["Through its 6 Cl, Cd shares corners with 6 Sn. Through its 6 Cl, Sn shares corners with 6 Cd. That count leaves out Rb.", "No moments survive from a start with parallel spins.", "The band gap is indirect, from the zone-boundary point k = (0, 0.5, 1) to the zone-boundary point k = (0.5, 0, 0.5). The least direct gap lies at the zone-boundary point k = (0.5, 0, 0.5). Here k is in the reciprocal axes of the conventional cell."], "on_the_method": {"known_error": "On compounds with a large volume per atom in our tests, it missed measured formation enthalpies by 0.06 eV per atom and volumes by 1.7% on average. Its competing phases and elements may have used any of our builds. Put on one zero, their energies agreed within 0.13 meV per atom in nine of ten, but about one magnetic run in fifty ended in another state."}}, "run_times": {"relaxation_and_ground_state": ["The learned potential PET-MAD, first guess at the structure, which DFT may not use (10 atoms): 9 s on 4 vCPUs (AMD EPYC).", "r²SCAN+rVV10 single point, 3 runs (10 atoms): from 10 s (3×3×3 k-mesh) to 13 s (3×3×3 k-mesh, spin-polarised) on 4 vCPUs (Intel Xeon), summing to 35 s.", "r²SCAN+rVV10 relaxation (10 atoms, 3×3×3 k-mesh, 5 steps): 9 s on 4 vCPUs (Intel Xeon).", "r²SCAN+rVV10 single point with band energies, 2 runs (10 atoms, 3×3×3 k-mesh): 12 s (bands at 14 k-points) and 20 s (bands at 42 k-points) on 4 vCPUs (Intel Xeon).", "r²SCAN+rVV10+SOC single point with band energies (10 atoms, 3×3×3 k-mesh, bands at 9 k-points): 11 s on 16 vCPUs (Intel Xeon).", "Together these used 8.6 vCPU-minutes."]}}